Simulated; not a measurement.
{"formula": "ZrTi2Al", "space_group": "P4/mmm", "property": "relaxed structure and formation energy", "method": {"name": "r²SCAN", "program": "dft", "known_error": "On alloys and other crystals with few anions or none in our tests, it missed measured formation enthalpies by 0.05 eV per atom and volumes by 1.5% on average. Its competing phases and elements may have used any of our builds. Put on one zero, their energies agreed within 0.13 meV per atom in nine of ten, but about one magnetic run in fifty ended in another state."}, "notes": ["A learned potential took the relaxation's first steps, and DFT finished it. No distortion of lower symmetry was looked for, except any that an order of spins or orbitals brings, so the crystal may be unstable against one.", "The hull is built from a list of measured and predicted phases of these elements, in the same method. Most of those were relaxed by a learned potential and then loosely by DFT, which in a few left the potential's cell as it was.", "In our tests the cohesive energies of 22 transition metals missed by 0.4 eV per atom on average, and a compound carries its elements' errors in proportion.", "The states at the Fermi level are averaged over about 0.1 eV.", "The formation energy is relative to ω-Zr (lower in r²SCAN than its usual form), ω-Ti (lower in r²SCAN than its usual form) and fcc Al.", "r²SCAN can give a metal moments that are too large, or that the real one lacks, and can choose the wrong order."], "values": {"formation_energy_eV_per_atom": -0.264, "energy_above_hull_meV_per_atom": 36, "cohesive_energy_eV_per_atom": 4.93, "band_gap_eV": 0.0, "states_at_fermi_level_per_eV_per_atom": 0.55, "unenhanced_sommerfeld_coefficient_mJ_per_K2_per_mol_of_atoms": 1.3, "density_g_per_cm3": 4.86, "volume_Å3_per_atom": 18.26, "magnetic_order": "antiferromagnetic", "kind_of_order_is_decided_in_this_method": true, "net_moment_μB_per_formula_unit": 0.0, "dimensions_of_bonding": 3, "is_polar": false, "nearest_neighbours_Å": {"Ti–Ti": 2.95, "Zr–Al": 2.95}, "neighbours": {"Zr": "4 Al at 2.95 Å and 8 Ti at 2.96 Å [cuboctahedron]", "Ti": "4 Ti at 2.95 Å, 4 Zr at 2.96 Å and 4 Al at 2.96 Å [cuboctahedron]", "Al": "4 Zr at 2.95 Å and 8 Ti at 2.96 Å [cuboctahedron]"}, "lowest_mixture_of_other_formulas": [{"formula": "Ti3Al", "space_group": "P6_3/mmc", "share_of_atoms": 0.667, "formation_energy_eV_per_atom": -0.296, "structure_is_from": "the Materials Project"}, {"formula": "Zr3Al", "space_group": "Pm-3m", "share_of_atoms": 0.333, "formation_energy_eV_per_atom": -0.309, "structure_is_from": "the Materials Project"}], "energy_above_that_mixture_meV_per_atom": 36}, "structure": {"cell": {"a": 4.171, "c": 4.199}, "sites": [["Zr", "1a", 0, 0, 0], ["Ti", "2e", 0, 0.5, 0.5], ["Al", "1c", 0.5, 0.5, 0]], "relaxed_in": "r²SCAN", "before_relaxation": {"source": "a calculated one from the Alexandria database", "space_group": "P4/mmm", "cell": {"a": 4.161, "c": 4.174}, "sites": [["Zr", "1a", 0, 0, 0], ["Ti", "2e", 0, 0.5, 0.5], ["Al", "1c", 0.5, 0.5, 0]]}}, "notes_on_the_results": {"notes": ["Another structure of this formula, one from OQMD in space group Cmcm, lies 12 meV per atom below the crystal. That structure has a formation energy of −0.277 eV per atom and 18.1 Å³ per atom, and is listed with 8 atoms in its primitive cell. On its own mesh of k-points, that structure's gap is zero in r²SCAN."]}, "run_times": {"relaxation_and_ground_state": ["The learned potential PET-MAD, first guess at the structure, which DFT may not use (4 atoms): 19 s on 4 vCPUs (Intel Xeon).", "r²SCAN single point, 10 runs: from 3 s (4 atoms, 432 k-points, light settings) to 14 s (8 atoms, 6×6×6 k-mesh, spin-polarised, light settings) on 4 vCPUs, summing to 73 s.", "r²SCAN single point (8 atoms, 1,440 k-points, spin-polarised): 13 s on 16 vCPUs (AMD EPYC).", "r²SCAN relaxation, 2 runs (4 atoms, 500 k-points, 5 steps): 5 to 9 s each on 4 vCPUs.", "r²SCAN relaxation, 3 runs (5 steps): from 7 s (4 atoms, 2,880 k-points) to 16 s (8 atoms, 294 k-points, spin-polarised) on 16 vCPUs, summing to 32 s.", "r²SCAN single point with band energies (8 atoms, 1,440 k-points, bands at 160 k-points, spin-polarised): 22 s on 16 vCPUs (Intel Xeon).", "Together these used 25 vCPU-minutes."]}}